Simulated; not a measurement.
{"formula": "Nb2MoPd", "space_group": "P4/mmm", "property": "Bader charges", "method": {"name": "r²SCAN, with Bader's analysis of the density", "program": "our DFT code", "known_error": "In our tests on over 100 crystals, our DFT code's and VASP's mean charges of an element differed by 0.01 e in the median, and by about 0.3 e at most, in perchlorates, where our DFT code's match a calculation with all the electrons."}, "notes": ["A Bader charge is not an oxidation state: in a salt it's usually smaller, and in an alloy it also counts how the atoms share the space.", "Our own script averages the atoms' charges, and gives any maximum of the density on a bond between two like atoms of a non-metal or metalloid to those atoms.", "Electrons between the atoms, as in an electride, count as an atom's unless the density has a maximum there."], "structure": {"cell": {"a": 3.255, "c": 6.292}, "sites": [["Nb", "2g", 0, 0, 0.2376], ["Mo", "1c", 0.5, 0.5, 0], ["Pd", "1d", 0.5, 0.5, 0.5]], "relaxed_in": "r²SCAN", "starting_structure": "a calculated one from the Alexandria database"}, "values": {"mean_charges_e": {"Nb": 0.83, "Mo": -0.52, "Pd": -1.15}, "mean_basin_volumes_Å3": {"Nb": 14.8, "Mo": 17.5, "Pd": 19.5}}, "ground_state": {"method": "r²SCAN", "program": "our DFT code", "energy_above_hull_meV_per_atom": 85, "magnetic_order": "none"}, "run_times": {"this_property": ["Our DFT code, r²SCAN single point with Bader charges (4 atoms, 3,150 k-points): 18 s on 4 vCPUs (AMD EPYC)."]}}